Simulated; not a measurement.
{"formula": "Sr5AuP", "space_group": "P2_1/m", "property": "plasma frequency and Fermi velocity", "method": {"name": "r²SCAN", "program": "The DFT code and BoltzTraP2 26.3.1", "known_error": "In our tests on 28 metals, its plasma frequencies missed the measured ones by 13% in the median and were mostly too high, most of all in the magnets Fe and FeSn, at 1.7 and 2.6 times the measured."}, "notes": ["BoltzTraP2 interpolated the bands from 720 irreducible k-points. The sums over the Fermi surface are at 300 K, without spin–orbit coupling. The plasma frequency is Drude's, unscreened. All electrons are taken to have one mean free path λ, which isn't calculated. Correlations that make electrons heavier are left out.", "These are the figures of the magnetic order that is given, and can change much with that order.", "The remaining notes are on the crystal's structure and ground state.", "r²SCAN can give a metal moments that are too large, or that the real one lacks, and can choose the wrong order."], "caution": "The crystal's structure or ground state is in some doubt; see the notes after the results.", "values": {"plasma_frequency_eV": 1.54, "rms_fermi_velocity_1e5_m_per_s": 2.97, "resistivity_times_mean_free_path_1e-16_ohm_m2": 69.6, "lowest_plasma_frequency_eV": 0.67, "highest_plasma_frequency_eV": 1.84, "resistivity_times_mean_free_path_along_best_axis_1e-16_ohm_m2": 45.2, "resistivity_times_mean_free_path_along_worst_axis_1e-16_ohm_m2": 274, "spin_polarisation_of_current_percent": 13}, "structure": {"cell": {"a": 8.041, "b": 4.32, "c": 17.075, "beta": 90.91}, "sites": [["Sr", "2e", 0.0625, 0.25, 0.2091], ["Sr", "2e", 0.1314, 0.25, 0.5921], ["Sr", "2e", 0.4008, 0.25, 0.8019], ["Sr", "2e", 0.6244, 0.25, 0.5915], ["Sr", "2e", 0.7858, 0.25, 0.0009], ["Au", "2e", 0.6268, 0.25, 0.3399], ["P", "2e", 0.0835, 0.25, 0.8914]], "relaxed_in": "r²SCAN", "starting_structure": "a calculated one from the Alexandria database"}, "ground_state": {"method": "r²SCAN", "program": "dft", "energy_above_hull_meV_per_atom": 42, "magnetic_order": "ferromagnetic", "kind_of_order_is_decided_in_this_method": false}, "notes_on_the_results": {"notes": ["The plasma frequency is 1.84 eV along a, 1.81 along b and 0.67 along c, with a root mean square of 1.54.", "The resistivity times λ is 45.2 × 10⁻¹⁶ Ω m² along b, 57.7 along a and 274 along c, with a harmonic mean of 69.6.", "The mean plasma frequency is 1.15 eV for the majority spin and 1.02 eV for the minority spin, which add in squares. In these sums the two spins have 0.25 and 0.19 states per eV and atom, with root-mean-square velocities of 2.96 and 2.97 × 10⁵ m/s. With one relaxation time, the current's spin polarisation is 13%, in favour of the majority spin.", "The remaining notes are on the crystal's structure and ground state.", "The magnetic order is undecided, since no order with opposed spins was tried."]}, "run_times": {"this_property": ["r²SCAN single point with band energies, 8 runs (14 atoms, 144 k-points, spin-polarised): from 84 s (bands at 104 k-points) to 3.4 min (bands at 320 k-points) on 16 vCPUs (AMD EPYC), summing to 18 min.", "BoltzTraP2, band interpolation and Boltzmann transport, 4 runs (14 atoms): from 3 s (16 bands, 44 irreducible k-points) to 6 s (18 bands, 720 irreducible k-points) on 4 vCPUs (AMD EPYC), summing to 17 s.", "Together these used 4.7 vCPU-hours."]}}